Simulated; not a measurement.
{"reaction": "[Hf(H₂O)₈]⁴⁺ + F⁻ ⇌ [HfF(H₂O)₇]³⁺ + H₂O", "what": "Binding of F⁻, to give Hf(IV) with 1 × fluoride, at a net charge of +3", "ligand": {"name": "fluoride", "as_a_neutral_molecule": "HF", "SMILES_without_its_movable_protons,_and_with_its_donors_numbered": "[F-:1]"}, "about": "An equilibrium in water at 25 °C and infinite dilution, of the sort that decides what wet etches, cleans and polishes dissolve and keep in solution. A complex here has one central atom, and is given in its lowest form found, with whatever number of bound waters that has. Ions and ligands are crossed to fill series, so many of these species would really precipitate, polymerise or react further, or form too slowly to be seen, and none of that is considered.", "series": ["Binding of F⁻, to give M(IV) with 1 × fluoride, at a net charge of +3", "Binding of L, with a charge of −1, to give Hf(IV) with 1 × L, at a net charge of +3", "Binding of F⁻, to give Hf(IV) with n × fluoride, at a net charge of +4 − n"], "method": {"solvent": "There are two models of the water, both inside a continuum. The fuller one gives each solute 12 explicit outer waters, beyond any that are bound to its centre. The other has no outer waters. The continuum has no hydrogen bonds, and hydrates small or highly charged ions too weakly, so without outer waters a reaction that neutralises charge is often too favourable by many powers of ten.", "structures": "The learned potential OrbMol-v2, with a cheap continuum and corrections from DFT, searched the number of bound waters, the donors, the protons' places, the shape and the conformation. The lowest forms were then relaxed in B3LYP-D4 by PySCF, in C-PCM water with SMD's radii, with def2-SVP on H to F, def2-TZVP on heavier atoms (less the main groups' f functions), and diffuse functions on N, chalcogens and halogens. They were ranked by their free energy in ωB97M-V, the main method, less 8 kJ/mol for each bound water, which is our estimate of its gain from outer waters. The lowest was given outer waters, as were any close second and any likely form with one or two more bound waters, which may last only among outer ones. The lowest of those was then taken, by that method and the potential's vibrations, or by DFT's own where those were in doubt. It's used in every method. The model with no outer waters uses the form from which that cluster was begun, which needn't be its own lowest. Except under its clusters, a species is described below as it is with no outer waters.", "outer_waters": "The learned potential searched about 250 arrangements of the outer waters on that form, and B3LYP-D4 relaxed the whole of the likeliest cluster in which the solute keeps its protons and ligands. Its vibrations are from one-sided differences of DFT's forces, less the potential's estimate of their anharmonic error. A solute X has the chemical potential of X(H₂O)₁₂, less that of (H₂O)₁₂ at a twelfth of the liquid's concentration. One minimum so stands for the liquid's many arrangements. Bound waters may come off as it relaxes, which leaves more than 12 outer ones, and those further ones are subtracted at water's own chemical potential. The solute's conformation isn't searched again among the waters, so it may keep an inner hydrogen bond that they would really open. A free ligand, or an ion with only water's ligands, usually has the mean of two or three independent searches. Any CCSD(T) value with outer waters is ωB97M-V's, plus what CCSD(T) changes in the reaction without them, in which each proton is for this counted as H₃O⁺ less H₂O. There is none if a species has another form among the waters.", "free_energies": "All methods share the terms for nuclear motion: a rigid rotor with B3LYP-D4's unscaled harmonic vibrations, from differences of its forces, with Grimme's free-rotor entropy for modes under about 100 cm⁻¹. Small imaginary wavenumbers, which waters' nearly free turns often give, count as real. The terms include the spin's multiplicity and the symmetry number, which for a complex and its clusters is that of its donors on the nearest ideal polyhedron, halved if it's chiral and its ligand isn't. A linear complex has the whole molecule's, if that is larger. Other forms, conformers and orbital degeneracy aren't counted. Solutes are at 1 mol/L, and water is the pure liquid.", "stand_ins": "So it searched again, with a closed-shell element standing in for the centre, for the outer waters of [Hf(H₂O)₈]⁴⁺, and for the outer waters of [HfF(H₂O)₇]³⁺. DFT relaxed both results with the real element, and the second was taken if it was clearly lower or a new form.", "energies": "Final energies are single points by PySCF, in the def2-TZVPD basis with density fitting, in SMD's continuum of water at 25 °C, with SMD18's radii for Br and I and at least 2 Å for each metal. Elements past Kr have def2's scalar-relativistic core potentials, and there is no other relativity, no spin–orbit coupling and no counterpoise correction. The second continuum is C-PCM, with 1.2 times the van der Waals radii (1.32 Å for H, and at least 2.4 Å for metals) and no surface tensions. The values in a vacuum are on the same structures. There most ions with two or more negative charges don't bind their last electrons, which only the basis holds in. CCSD(T) is a composite estimate of its basis limit in a vacuum, with ωB97M-V's solvation energy added: Hartree–Fock in quadruple zeta, MP2's correlation extrapolated from triple and quadruple zeta (both by PySCF), and Psi4's DLPNO-CCSD(T) less its local MP2 in triple zeta, with its normal cut-offs, but for a tight one on pairs and looser ones on triples. The bases are jun-cc-pV(n+d)Z for H, B to F and Al to Cl, cc-pwCVnZ for the d block, and aug-cc-pwCVnZ less its highest diffuse shell for the heavier p block, with core potentials from Cu on. The d block's outer cores and the heavier p block's d shells are correlated, and other cores are frozen. On 14 small reactions of ours, the local approximation was 0.014 eV (0.6% of their mean size) from canonical CCSD(T) on average, and at most 0.04 eV (3%), and bound every complex a little too weakly.", "water": "With outer waters, a water molecule's chemical potential is the step from (H₂O)₁₂ to (H₂O)₁₃, by the means of about 16 searches of each. Without them, it's that of one molecule in the continuum, at 55.34 mol/L.", "properties": "Charges, spins and Wiberg's bond orders are of ωB97M-V's orbitals in SMD, in intrinsic atomic orbitals that are built on the free atoms' Hartree–Fock orbitals. The frontier levels are that calculation's too, where the lowest empty one is often a diffuse state, and the dipole is about the centre of mass.", "tests": "Of 464 species that were searched again with twice the starts, 13 came out over 14 kJ/mol lower with outer waters, which is 2.5 powers of ten in a constant, and 13 as much higher. The largest fall was 25 kJ/mol. Of 925 searches of outer waters on ions that had several, 1 ended over 25 kJ/mol above their middle one, or the lower of two. Such a stray is left out, but wouldn't be noticed in a complex with a ligand, which nearly always has only one. In 189 reactions with no outer waters, ωB97M-V/def2-QZVPPD was 2.9 kJ/mol from the main method on average (4.2% of their free energies' mean size). In 189 reactions with no outer waters, ωB97M-V by Psi4 was 0.9 kJ/mol from the main method on average (1.3% of their free energies' mean size).", "runs": "The runs below include those on rival forms, whose warnings needn't apply to the forms that are used."}, "results": [{"model": "with 12 outer waters", "equation": "[Hf(H₂O)₈]⁴⁺ + F⁻ ⇌ [HfF(H₂O)₇]³⁺ + H₂O", "known_error": "Against 553 binding constants that were measured, or follow from measured constants, ωB97M-V's values with 12 outer waters were 2.5 powers of ten off on average (50% of their mean size), with a mean error of +1.8. The other methods' average misses were: PBE0-D3(BJ) 3.3, r²SCAN-D4 2.9, CCSD(T) 2.5 (on 131). Between like-charged cases that differ only in the ion or the ligand, the 2741 changes were off by 67% of their measured mean size, and 92% of the 1754 of a power of ten or more had the right sign. Within one oxidation state, the 2708 changes were off by 67% of their measured mean size, and 92% of the 1736 of a power of ten or more had the right sign. The check of ωB97M-V, whose marks were 2 powers of ten, 50% and 85%, was missed. For the 270 with a ligand that we class, like this one, as binding by one donor, the mean error was +0.3, with a standard deviation of 1.9. For the 3 with this case's charges, the mean error was +0.4. For the 44 with this ligand, the mean error was +0.1, with a standard deviation of 1.5. Too few have this ion to give an error for those.", "scatter": "Independent searches of one solute's outer waters scatter by about 6 kJ/mol, which here is a standard deviation of about 1.3 in the value.", "log₁₀ K of binding": {"ωB97M-V": 9.1, "PBE0-D3(BJ)": 9.6, "r²SCAN-D4": 9.3, "CCSD(T)": 11.9}, "agreement": "The 4 methods agree in sign, and span 2.8, or 31% of ωB97M-V's value. They share the structures and the model of the water, whose errors aren't in that spread."}, {"model": "with no outer waters", "equation": "[Hf(H₂O)₈]⁴⁺ + F⁻ ⇌ [HfF(H₂O)₇]³⁺ + H₂O", "known_error": "Against 553 binding constants that were measured, or follow from measured constants, ωB97M-V's values with no outer waters were 9.3 powers of ten off on average (185% of their mean size), with a mean error of +9.3. The other methods' average misses were: PBE0-D3(BJ) 10.0, r²SCAN-D4 10.1, LC-ωPBE-D3(BJ) 10.4, CCSD(T) 9.1 (on 188). Between like-charged cases that differ only in the ion or the ligand, the 2741 changes were off by 121% of their measured mean size, and 93% of the 1754 of a power of ten or more had the right sign. Within one oxidation state, the 2708 changes were off by 120% of their measured mean size, and 93% of the 1736 of a power of ten or more had the right sign. The check of ωB97M-V, whose marks were 2 powers of ten, 50% and 85%, was missed. For the 270 with a ligand that we class, like this one, as binding by one donor, the mean error was +6.9, with a standard deviation of 5.1. For the 3 with this case's charges, the mean error was +13.9. For the 44 with this ligand, the mean error was +14.4, with a standard deviation of 3.7. Too few have this ion to give an error for those.", "log₁₀ K of binding": {"ωB97M-V": 27.6, "PBE0-D3(BJ)": 27.8, "r²SCAN-D4": 29.3, "LC-ωPBE-D3(BJ)": 26.6, "CCSD(T)": 30.4}, "agreement": "The 5 methods agree in sign, and span 3.8, or 14% of ωB97M-V's value. They share the structures and the model of the water, whose errors aren't in that spread.", "in_another_continuum": {"ωB97M-V in C-PCM": 35.3}}], "free_energy's_parts_kJ_per_mol": {"ωB97M-V energy in a vacuum": -1737.8, "ωB97M-V SMD solvation": 1583.2, "B3LYP-D4 nuclear motion, with spin and symmetry": -2.8, "total with no outer waters": -157.5, "ωB97M-V change to the model with outer waters": 105.7, "total with 12 outer waters": -51.8}, "species": [{"species": "[Hf(H₂O)₈]⁴⁺", "spin": "singlet", "coordination_number": 8, "shape": "square antiprismatic", "bonds_to_the_centre": [{"donor": "H₂O", "B3LYP-D4_lengths_Å": [2.205, 2.208, 2.213, 2.215, 2.226, 2.226, 2.236, 2.238], "ωB97M-V_bond_orders": [0.44, 0.44, 0.44, 0.44, 0.42, 0.42, 0.41, 0.41]}], "ωB97M-V_charges_e": {"Hf": 1.9, "H₂O, on average": 0.26}, "most_positive_proton": {"on": "O", "ωB97M-V_charge_e": 0.459, "B3LYP-D4_bond_length_Å": 0.972}, "ωB97M-V_levels_eV": {"highest filled": -13.259, "lowest empty": 0.146}, "ωB97M-V_dipole_D": 3.42, "ωB97M-V_SMD_solvation_energy_kJ_per_mol": -3218.9, "CCSD_T1_diagnostic": 0.0109, "B3LYP-D4_zero_point_energy_kJ_per_mol": 524.6, "B3LYP-D4_symmetric_stretch_of_the_bonds_to_the_centre_cm⁻¹": 451, "symmetry_number": 8, "searched": {"relaxations by the learned potential": 264, "constitutions ranked by DFT": 9, "forms that DFT began to relax": 6}, "other_forms": [{"form": "[Hf(H₂O)₉]⁴⁺", "spin": "singlet", "shape": "tricapped trigonal prismatic", "donors": {"H₂O": 9}, "free_energy_above_it_with_no_outer_waters_kJ_per_mol": {"ωB97M-V": 25.0, "PBE0-D3(BJ)": 31.4, "r²SCAN-D4": 23.8, "LC-ωPBE-D3(BJ)": 32.3}}], "its_clusters_with_outer_waters": [{"hydrogen_bonds_given_to_the_outer_waters": 14, "hydrogen_bonds_taken_from_them": 0, "ωB97M-V_charge_on_them_e": 1.17, "B3LYP-D4_bonds_to_the_centre_Å": {"H₂O": [2.179, 2.181, 2.216, 2.218, 2.221, 2.221, 2.275, 2.276]}, "ωB97M-V_chemical_potential_less_that_with_no_outer_waters_kJ_per_mol": -117.5}, {"hydrogen_bonds_given_to_the_outer_waters": 14, "hydrogen_bonds_taken_from_them": 0, "ωB97M-V_charge_on_them_e": 1.15, "B3LYP-D4_bonds_to_the_centre_Å": {"H₂O": [2.181, 2.189, 2.198, 2.204, 2.215, 2.224, 2.295, 2.298]}, "ωB97M-V_chemical_potential_less_that_with_no_outer_waters_kJ_per_mol": -113.2}, {"hydrogen_bonds_given_to_the_outer_waters": 12, "hydrogen_bonds_taken_from_them": 0, "ωB97M-V_charge_on_them_e": 1.1, "B3LYP-D4_bonds_to_the_centre_Å": {"H₂O": [2.186, 2.203, 2.214, 2.221, 2.223, 2.229, 2.233, 2.255]}, "ωB97M-V_chemical_potential_less_that_with_no_outer_waters_kJ_per_mol": -114.0}]}, {"species": "F⁻", "spin": "singlet", "ωB97M-V_most_negative_donor's_charge_e": -1.0, "ωB97M-V_levels_eV": {"highest filled": -10.196, "lowest empty": 3.901}, "ωB97M-V_dipole_D": 0.0, "ωB97M-V_SMD_solvation_energy_kJ_per_mol": -358.7, "CCSD_T1_diagnostic": 0.0207, "B3LYP-D4_zero_point_energy_kJ_per_mol": 0.0, "symmetry_number": 1, "its_clusters_with_outer_waters": [{"hydrogen_bonds_given_to_the_outer_waters": 0, "hydrogen_bonds_taken_from_them": 5, "ωB97M-V_charge_on_them_e": -0.36, "ωB97M-V_chemical_potential_less_that_with_no_outer_waters_kJ_per_mol": -73.5}, {"hydrogen_bonds_given_to_the_outer_waters": 0, "hydrogen_bonds_taken_from_them": 4, "ωB97M-V_charge_on_them_e": -0.35, "ωB97M-V_chemical_potential_less_that_with_no_outer_waters_kJ_per_mol": -68.4}, {"hydrogen_bonds_given_to_the_outer_waters": 0, "hydrogen_bonds_taken_from_them": 4, "ωB97M-V_charge_on_them_e": -0.33, "ωB97M-V_chemical_potential_less_that_with_no_outer_waters_kJ_per_mol": -70.5}]}, {"species": "[HfF(H₂O)₇]³⁺", "spin": "singlet", "coordination_number": 8, "shape": "dodecahedral", "bonds_to_the_centre": [{"donor": "F", "B3LYP-D4_lengths_Å": [1.963], "ωB97M-V_bond_orders": [0.74]}, {"donor": "H₂O", "B3LYP-D4_lengths_Å": [2.22, 2.226, 2.238, 2.249, 2.269, 2.276, 2.311], "ωB97M-V_bond_orders": [0.42, 0.42, 0.4, 0.4, 0.38, 0.38, 0.34]}], "ωB97M-V_charges_e": {"Hf": 1.88, "F": -0.54, "H₂O, on average": 0.24}, "most_positive_proton": {"on": "O", "ωB97M-V_charge_e": 0.455, "B3LYP-D4_bond_length_Å": 0.973}, "ωB97M-V_levels_eV": {"highest filled": -12.964, "lowest empty": 0.251}, "ωB97M-V_dipole_D": 15.13, "ωB97M-V_SMD_solvation_energy_kJ_per_mol": -1963.6, "CCSD_T1_diagnostic": 0.0126, "B3LYP-D4_zero_point_energy_kJ_per_mol": 468.1, "symmetry_number": 1, "searched": {"relaxations by the learned potential": 264, "constitutions ranked by DFT": 13, "forms that DFT began to relax": 6}, "other_forms": [{"form": "[HfF(H₂O)₈]³⁺", "spin": "singlet", "shape": "tricapped trigonal prismatic", "donors": {"F": 1, "H₂O": 8}, "free_energy_above_it_with_no_outer_waters_kJ_per_mol": {"ωB97M-V": 23.5, "PBE0-D3(BJ)": 30.1, "r²SCAN-D4": 21.9, "LC-ωPBE-D3(BJ)": 31.3}}, {"form": "[HfF(H₂O)₆]³⁺", "spin": "singlet", "shape": "pentagonal bipyramidal", "donors": {"F": 1, "H₂O": 6}, "free_energy_above_it_with_no_outer_waters_kJ_per_mol": {"ωB97M-V": 14.0, "PBE0-D3(BJ)": 8.9, "r²SCAN-D4": 16.5, "LC-ωPBE-D3(BJ)": 7.4}}], "B3LYP-D4_harmonic_wavenumbers_cm⁻¹": "33i 82 111 122 130 160 166 172 190 198 203 219 226 229 235 254 262 264 274 293 297 307 317 338 341 346 356 362 385 393 417 428 437 448 546 632 651 666 678 684 709 771 1545 1585 1599 1601 1606 1610 1669 3719 3720 3726 3728 3729 3732 3737 3791 3800 3800 3804 3805 3809 3821", "B3LYP-D4_atoms_Å": "Hf 0.000 0.000 0.000; F 1.816 -0.604 -0.434; O -1.464 0.374 1.748; O -1.953 0.669 -0.864; O 0.549 1.428 -1.675; O 0.588 1.959 0.877; O -0.221 -1.147 -1.953; O 0.982 -0.504 1.960; O -0.805 -2.008 0.499; H -2.240 -0.206 1.834; H -1.781 1.282 1.893; H -2.096 0.788 -1.819; H -2.809 0.438 -0.464; H 0.055 2.259 -1.787; H 0.594 1.019 -2.557; H 0.328 2.820 0.507; H 0.634 2.064 1.843; H -1.098 -1.424 -2.270; H 0.382 -1.896 -2.096; H 0.461 -0.629 2.770; H 1.739 -1.113 1.986; H -1.449 -2.464 -0.069; H -0.975 -2.281 1.418", "its_clusters_with_outer_waters": [{"hydrogen_bonds_given_to_the_outer_waters": 12, "hydrogen_bonds_taken_from_them": 1, "ωB97M-V_charge_on_them_e": 0.95, "B3LYP-D4_bonds_to_the_centre_Å": {"F": [1.996], "H₂O": [2.197, 2.203, 2.251, 2.253, 2.259, 2.282, 2.301]}, "ωB97M-V_chemical_potential_less_that_with_no_outer_waters_kJ_per_mol": -89.1}], "the_first_cluster's_B3LYP-D4_atoms_Å": "Hf 0.000 0.000 0.000; F 1.823 -0.751 -0.308; O -1.545 0.485 1.635; O -1.888 0.724 -0.990; O 0.695 1.350 -1.672; O 0.742 1.884 0.868; O -0.113 -1.179 -1.951; O 0.839 -0.631 1.994; O -0.981 -1.909 0.467; H -2.427 0.095 1.447; H -1.729 1.427 1.886; H -2.009 0.771 -1.980; H -2.732 0.372 -0.599; H 0.591 2.329 -1.601; H 0.570 1.109 -2.623; H 0.663 2.730 0.352; H 0.639 2.130 1.829; H -0.944 -1.482 -2.408; H 0.526 -1.905 -2.009; H 0.555 -0.319 2.904; H 1.799 -0.762 2.006; H -1.752 -2.250 -0.064; H -1.167 -2.143 1.421; O 0.262 0.249 4.413; H -0.615 0.032 4.764; H 0.222 1.209 4.186; O -2.372 -1.843 -3.266; H -2.536 -0.915 -3.561; H -2.282 -2.378 -4.068; O -4.424 4.754 -1.608; H -5.279 4.314 -1.477; H -4.337 4.834 -2.572; O -3.183 -2.699 -0.834; H -3.016 -2.493 -1.786; H -3.483 -3.620 -0.792; O -2.277 0.833 -3.623; H -1.387 0.966 -4.029; H -2.858 1.518 -3.985; O 0.296 3.873 -0.844; H -0.684 3.982 -0.737; H 0.692 4.752 -0.940; O -2.177 3.056 2.268; H -2.313 3.368 1.335; H -3.025 3.165 2.724; O 0.269 2.756 3.349; H -0.634 3.065 3.096; H 0.758 3.533 3.659; O 0.350 0.936 -4.348; H 0.684 0.106 -4.726; H 0.733 1.641 -4.895; O -2.310 3.530 -0.379; H -2.268 2.590 -0.652; H -3.084 3.929 -0.847; O -3.870 -0.393 0.416; H -3.857 -1.297 0.023; H -4.794 -0.103 0.439; O -1.491 -2.634 2.982; H -2.431 -2.531 3.198; H -1.033 -2.025 3.584"}], "run_times": ["a search by a learned potential (OrbMol-v2, with a cheap continuum), with single points by B3LYP-D4 in C-PCM water in PySCF, 3 runs (3 to 28 atoms): 18 to 286 s each on 8 vCPUs (AMD EPYC).", "relaxation of the likeliest forms by B3LYP-D4 in C-PCM water, in PySCF, 2 runs (26 to 28 atoms): 967 to 1,041 s each on 8 vCPUs (AMD EPYC).", "a search by a learned potential (OrbMol-v2, with a cheap continuum), with single points and forces by B3LYP-D4 in C-PCM water in PySCF, 2 runs (26 to 28 atoms): 285 to 392 s each on 8 vCPUs (AMD EPYC, Intel Xeon).", "relaxation of the likeliest forms by B3LYP-D4 in C-PCM water, in PySCF (3 atoms): 17 s on 4 vCPUs (AMD EPYC).", "vibrations by B3LYP-D4 in C-PCM water, in PySCF (3 atoms): 5 s on 4 vCPUs (AMD EPYC).", "def2-TZVPD single points in PySCF, in four functionals in SMD water, and in ωB97M-V also in C-PCM and a vacuum, 10 runs (1 to 28 atoms): 8 to 942 s each on 4 vCPUs (AMD EPYC, Intel Xeon).", "vibrations by B3LYP-D4 in C-PCM water, in PySCF, 5 runs (20 to 28 atoms): 324 to 1,041 s each on 16 vCPUs (AMD EPYC).", "a search of outer waters by a learned potential (OrbMol-v2, with a cheap continuum), 7 runs (37 to 61 atoms): 409 to 1,482 s each on 32 vCPUs (AMD EPYC).", "relaxation with outer waters by B3LYP-D4 in C-PCM water, in PySCF, 11 runs (37 to 61 atoms): 219 to 1,211 s each on 16 vCPUs (AMD EPYC, Intel Xeon).", "a search of outer waters by a learned potential (OrbMol-v2, with a cheap continuum), with a closed-shell stand-in for the centre, 4 runs (59 to 61 atoms): 1,178 to 2,018 s each on 32 vCPUs (AMD EPYC, Intel Xeon).", "vibrations with outer waters by B3LYP-D4 in C-PCM water, in PySCF, 15 runs (37 to 61 atoms): 590 to 2,619 s each on 32 vCPUs (AMD EPYC, Intel Xeon).", "def2-TZVPD single points in PySCF, in three functionals in SMD water, 4 runs (59 to 61 atoms): 845 to 1,624 s each on 32 vCPUs (AMD EPYC, Intel Xeon).", "single point by B3LYP-D4 in C-PCM water, in PySCF (1 atoms): 10 s on 4 vCPUs (AMD EPYC).", "def2-TZVPD single points in PySCF, in three functionals in SMD water, 3 runs (37 atoms): 510 to 528 s each on 8 vCPUs (AMD EPYC)."]}